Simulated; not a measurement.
{"formula": "Zr6MnBi2", "space_group": "P-62m", "property": "Bader charges", "method": {"name": "r²SCAN, with Bader's analysis of the density", "program": "our DFT code", "known_error": "In our tests on over 100 crystals, our DFT code's and VASP's mean charges of an element differed by 0.01 e in the median, and by about 0.3 e at most, in perchlorates, where our DFT code's match a calculation with all the electrons."}, "notes": ["Sites are numbered by element in the order of the structure's list, and are given only where an element's atoms differ by 0.05 e or more.", "A Bader charge is not an oxidation state: in a salt it's usually smaller, and in an alloy it also counts how the atoms share the space.", "Our own script averages the atoms' charges, and gives any maximum of the density on a bond between two like atoms of a non-metal or metalloid to those atoms.", "Electrons between the atoms, as in an electride, count as an atom's unless the density has a maximum there.", "The values leave out spin–orbit coupling.", "The remaining notes are on the crystal's structure and ground state.", "r²SCAN can give a metal moments that are too large, or that the real one lacks, and can choose the wrong order."], "values": {"mean_charges_e": {"Zr": 0.9, "Mn": -2.0, "Bi": -1.71}, "charges_of_unlike_sites_e": {"Zr1": 0.94, "Zr2": 0.86}, "mean_basin_volumes_Å3": {"Zr": 19.0, "Mn": 23.8, "Bi": 33.0}}, "structure": {"cell": {"a": 7.86, "c": 3.814}, "sites": [["Zr", "3f", 0.3935, 0, 0], ["Zr", "3g", 0.7616, 0, 0.5], ["Mn", "1a", 0, 0, 0], ["Bi", "2d", "1/3", "2/3", 0.5]], "relaxed_in": "r²SCAN", "starting_structure": "a calculated one from the Materials Project"}, "ground_state": {"method": "r²SCAN", "program": "our DFT code", "energy_above_hull_meV_per_atom": 0, "magnetic_order": "antiferromagnetic"}, "run_times": {"this_property": ["Our DFT code, r²SCAN single point with Bader charges (18 atoms, 312 k-points, spin-polarised): 73 s on 16 vCPUs (AMD EPYC)."]}}